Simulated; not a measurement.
{"formula": "PbBiO(AsO4)", "space_group": "C2/m", "property": "surface energy and band edges", "of": {"face": "(0 0 1)", "termination": "O, with As at 1.65 Å beneath it as cut"}, "method": {"name": "r²SCAN on a slab, with HSE06 for the band edges that are marked so", "program": "dft", "known_error": "In our tests on ten faces, ionisation energies were on average 0.4 eV off in HSE06 and 0.8 in r²SCAN, and up to 1.1 and 1.7 too low (MgO), and seven faces' affinities 0.3 and 0.4 eV off on average, and up to 0.9 and 1.2; the surface energy is untested."}, "notes": ["The band edges are the crystal's own, and leave out the face's states in the gap.", "The cut isn't flat, but goes round some atoms.", "The cut breaks 5.4 Pb–O (2.51 Å) bonds per nm², besides 10.9 Bi–O (2.98 Å) contacts, for the two new faces together.", "The slab is bare and stoichiometric. A learned potential (PET-OMat) chose its cut and starting positions, from which r²SCAN relaxed it, with its middle held. A reconstruction may have been missed.", "The remaining notes are on the crystal's structure and ground state.", "A real form can lie above another if it is made at high pressure or temperature. DFT can also misrank two forms, as r²SCAN puts rutile above anatase, and hcp Co above bcc.", "With spin–orbit coupling a gap in r²SCAN is usually too narrow, so it needn't be nearer the real one than the gap without."], "caution": "Some of these results are doubtful; see the notes after them.", "structure": {"cell": {"a": 13.301, "b": 5.531, "c": 7.086, "beta": 112.44}, "sites": [["Pb", "4i", 0.1618, 0, 0.1241], ["Bi", "4i", 0.486, 0, 0.746], ["As", "4i", 0.1623, 0, 0.6509], ["O", "4g", 0, 0.2651, 0], ["O", "4i", 0.0863, 0, 0.3991], ["O", "4i", 0.2972, 0, 0.697], ["O", "8j", 0.1401, 0.247, 0.7729]], "relaxed_in": "r²SCAN", "starting_structure": "a calculated one from the Materials Project", "slab": {"atoms": 48, "thickness_A": 19.6, "surface_cell": {"a": 5.53, "b": 7.2, "gamma": 67.4}}}, "values": {"surface_energy_J_per_m2": 0.59, "ionisation_energy_eV": 8.03, "electron_affinity_eV": 5.04, "ionisation_energy_hse06_eV": 8.59, "electron_affinity_hse06_eV": 4.83, "gap_at_face_eV": 2.86, "filled_surface_states_above_valence_top_eV": 0.13, "tensile_surface_stress_averaged_over_directions_N_per_m": 0.2, "outer_atoms_move_out_from_slab_middle_A": {"O": -0.3}}, "ground_state": {"method": "r²SCAN", "program": "dft", "energy_above_hull_meV_per_atom": 14, "magnetic_order": "none"}, "notes_on_the_results": {"notes": ["Relaxed in a learned potential, the crystal itself gains a little by distorting, which may have lowered this surface energy by up to 0.05 J/m².", "The surface stress isn't converged with thickness: a thinner slab gives 0.5 N/m.", "The values leave out spin–orbit coupling, which takes the crystal's gap from 2.99 to 2.77 eV, and can move both band edges.", "The remaining notes are on the crystal's structure and ground state.", "The crystal lies 14 meV per atom above another structure of this formula, one from OQMD in space group P-1.", "Without spin–orbit coupling, a wide gap in r²SCAN of an oxide of Bi is typically within about 10% of the measured edge of absorption."]}, "run_times": {"this_property": ["The learned potential PET-OMat, first guess at the structure, which DFT may not use (16 atoms): 15 s on 4 vCPUs (AMD EPYC).", "The learned potential PET-OMat, screening and relaxations of candidate slabs, 3 runs (at most 128 atoms): from 1.8 min (1 face) to 16 min (13 faces) on 16 vCPUs, summing to 19 min.", "r²SCAN relaxation in a fixed cell, 2 runs (48 atoms, 6 k-points, cell with vacuum): 81 s (9 steps) and 96 s (8 steps) on 4 vCPUs (Intel Xeon 6975P-C).", "r²SCAN relaxation in a fixed cell, 6 runs (cell with vacuum): from 19 s (32 atoms, 9 k-points, 7 steps) to 85 s (80 atoms, 6 k-points, 9 steps) on 16 vCPUs (Intel Xeon), summing to 4.9 min.", "r²SCAN single point, 6 runs: from 8 s (16 atoms, 45 k-points) to 99 s (48 atoms, 9 k-points, cell with vacuum) on 4 vCPUs, summing to 3.9 min.", "r²SCAN single point, 8 runs (cell with vacuum): from 10 s (48 atoms, 4 k-points) to 43 s (80 atoms, 9 k-points) on 16 vCPUs (Intel Xeon), summing to 3.3 min.", "r²SCAN single point with band energies, 4 runs (cell with vacuum): from 53 s (48 atoms, 16 k-points, bands at 26 k-points) to 91 s (80 atoms, 9 k-points, bands at 20 k-points) on 16 vCPUs (Intel Xeon), summing to 4.8 min.", "r²SCAN single point with band energies, 2 runs (16 atoms, bands at 1 k-point): 11 s (48 k-points) and 12 s (36 k-points) on 4 vCPUs (Intel Xeon).", "HSE06 single point with band energies (16 atoms, 48 k-points, bands at 3 k-points): 18 s on 16 vCPUs (Intel Xeon).", "HSE06 single point, 3 runs (cell with vacuum): from 53 s (32 atoms, 9 k-points) to 74 s (48 atoms, 4 k-points) on 16 vCPUs (Intel Xeon), summing to 3.3 min.", "Together these used 10 vCPU-hours.", "These runs were for 4 cuts of its faces together."]}}